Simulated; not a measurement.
{"formula": "SrLaRh5As2", "space_group": "P4/mmm", "property": "orbital make-up of the electronic states", "method": {"name": "r²SCAN, with Löwdin's projections of the states", "program": "our DFT code", "known_error": "In our tests on 61 crystals, our DFT code and VASP agreed within 0.05 eV on a centre and 1 point on a share nine times in ten, but another choice of orbitals often changes a share by 10 to 60% of itself, and typically moves a centre by 0.1 eV, or by 0.3 for an early metal's d and 0.7 for a metal's p."}, "notes": ["Our DFT code projects the states on free atoms' orbitals, made orthogonal by Löwdin's method, and our own script averages over energy, so counts and shares are approximate.", "A shell's centre is the mean energy of the middle 80% of its filled states, over all its element's atoms, and its marks are the means around their 10% and 90% points. Its count includes its share of the bonds, so a formally empty shell has one too.", "Energies are from the Fermi level, and states are counted down to −12 eV, or −17 for La 5d, As 4s and As 4p. A shell may have gaps between its marks, so its centre is a mean and needn't be a level. Weight in a distant band can pull a mark far out, and the centre too.", "Densities of states are of both spins, and are converged to about 5%, except beside narrow peaks and in dips. Those at the Fermi level are averaged over about 0.1 eV, so beside a steep edge they take in its tail.", "The rest of the states lies in shells that aren't named, such as most elements' outer s, or in no orbital, as between the atoms. Most metals' empty p shells aren't projected on, so their neighbours' counts and shares take in part of that weight.", "The empty d shell of Sr is projected on for the shares, and not for the counts.", "The d shells of Sr and La are wide enough to take in part of the neighbours' states, so their weight in the filled states and at the Fermi level can be too high.", "The f shell of La is empty in the free atom, so its count is mixed in from other states, and its weight in the filled states and at the Fermi level depends much on the projection."], "values": {"filled_shells": {"La 5d": {"electrons_per_atom": 2.3, "centre_eV": -2.42, "lower_mark_eV": -4.1, "upper_mark_eV": -0.8}, "La 4f": {"electrons_per_atom": 0.3, "centre_eV": -1.74, "lower_mark_eV": -3.2, "upper_mark_eV": -0.7}, "Rh 4d": {"electrons_per_atom": 8.4, "centre_eV": -2.19, "lower_mark_eV": -4.3, "upper_mark_eV": -0.8}, "As 4s": {"electrons_per_atom": 1.6, "centre_eV": -12.1, "lower_mark_eV": -12.8, "upper_mark_eV": -7.6}, "As 4p": {"electrons_per_atom": 3.6, "centre_eV": -4.38, "lower_mark_eV": -5.9, "upper_mark_eV": -1.2}}, "states_at_the_fermi_level_per_eV_per_atom": 0.45, "mean_states_per_eV_per_atom_in_ranges_from_the_fermi_level": {"−1.5 to 0 eV": 1.17, "−0.3 to 0 eV": 0.54, "0 to 0.3 eV": 0.36, "0 to 1.5 eV": 0.45}, "shares_at_the_fermi_level_percent": {"Rh 4d": 71, "As 4p": 8, "La 5d": 4, "Sr 4d": 2, "As 4s": 1, "the rest": 11}, "states_at_the_fermi_level_per_eV_per_atom_of_its_element": {"Sr 4d": 0.096, "La 5d": 0.18, "La 4f": 0.02, "Rh 4d": 0.58, "As 4s": 0.025, "As 4p": 0.17}}, "structure": {"cell": {"a": 4.236, "c": 9.269}, "sites": [["Sr", "1a", 0, 0, 0], ["La", "1b", 0, 0, 0.5], ["Rh", "1d", 0.5, 0.5, 0.5], ["Rh", "4i", 0, 0.5, 0.272], ["As", "2h", 0.5, 0.5, 0.1579]], "relaxed_in": "r²SCAN", "starting_structure": "a calculated one from the Alexandria database"}, "ground_state": {"method": "r²SCAN", "program": "our DFT code", "energy_above_hull_meV_per_atom": 33, "magnetic_order": "none"}, "notes_on_the_results": {"notes": ["Within 1.5 eV of the Fermi level the density of states, per eV and atom and averaged over about 0.1 eV, is highest (2.02) at −1.45 eV. Within 1.5 eV of the Fermi level it is lowest (0.30) at +0.30 eV."]}, "run_times": {"this_property": ["Our DFT code, r²SCAN single point with density of states, 2 runs (9 atoms, 324 k-points, 1,792-point k-mesh for the density of states): 15 to 17 s each on 16 vCPUs (AMD EPYC).", "Of these, the runs added for the analysis of the shells (methods run: r²SCAN) used 4.0 vCPU-minutes.", "Of these, the runs added for the analysis of the Fermi level (methods run: r²SCAN) used 4.5 vCPU-minutes.", "A calculation may also rest on runs that weren't added for it."]}}